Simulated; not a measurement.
{"formula": "Tb3Cu3Sb4", "space_group": "I-43d", "property": "surface energy and band edges", "of": {"face": "(2 1 1)", "terminations": ["Sb, with Tb at 0.49 Å beneath it as cut", "Cu, with Sb at 0.13 Å beneath it as cut"]}, "method": {"name": "r²SCAN on a slab, with HSE06 for the band edges that are marked so", "program": "our DFT code", "known_error": "In our tests on ten faces, ionisation energies were on average 0.4 eV off in HSE06 and 0.8 in r²SCAN, and up to 1.1 and 1.7 too low (MgO), and seven faces' affinities 0.3 and 0.4 eV off on average, and up to 0.9 and 1.2; the surface energy is untested."}, "notes": ["The band edges given are the crystal's own.", "The surface stress is rough: in our test on one face of a metal, it went from 0.8 to 1.9 N/m with the mesh and the thickness.", "The cut breaks 17.9 Tb–Sb (3.26 to 3.36 Å) and 7.1 Cu–Sb (2.65 Å) bonds per nm², besides 7.1 Tb–Cu (2.93 Å) contacts, for the two new faces together.", "The slab's two sides differ, so its energy and stress are their means, and any pair of numbers is in the order of the terminations.", "The band edges leave out the 4f levels of Tb, which may really lie in the gap and set the ionisation energy or the affinity.", "The slab is bare and stoichiometric. A learned potential (PET-OMat) chose its cut and starting positions, from which r²SCAN relaxed it, with its middle held. A reconstruction may have been missed.", "The remaining notes are on the crystal's structure and ground state.", "Tb is calculated as trivalent, with its 4f electrons held in the core, so their moment and levels are left out. Its PAW file is pslibrary's, regenerated with an added f projector that was set by agreement with VASP.", "With spin–orbit coupling a gap in r²SCAN is usually too narrow, so it needn't be nearer the real one than the gap without.", "The ground state's values with spin–orbit coupling are our DFT code's without it, plus the changes that VASP finds in r²SCAN, since our DFT code can't add it with our PAW files that hold 4f electrons in the core."], "caution": "Some of these results are doubtful; see the notes after them.", "values": {"mean_surface_energy_J_per_m2": 1.15, "ionisation_energy_eV": [4.2, 5.08], "electron_affinity_eV": [3.79, 4.67], "ionisation_energy_hse06_eV": [4.3, 5.23], "electron_affinity_hse06_eV": [3.72, 4.65], "work_function_eV": [3.84, 4.72], "mean_tensile_surface_stress_averaged_over_directions_N_per_m": 1.0, "outer_atoms_move_out_from_slab_middle_A": [{"Sb": -0.01}, {"Cu": -0.24}]}, "structure": {"cell": {"a": 9.564}, "sites": [["Tb", "12a", 0.375, 0, 0.25], ["Cu", "12b", 0.875, 0, 0.25], ["Sb", "16c", 0.0787, 0.0787, 0.0787]], "relaxed_in": "r²SCAN", "starting_structure": "a calculated one from the Materials Project", "slab": {"atoms": 100, "thickness_A": 19.5, "surface_cell": {"a": 8.28, "b": 13.53, "gamma": 90.0}}}, "ground_state": {"method": "r²SCAN", "program": "our DFT code", "energy_above_hull_meV_per_atom": 0, "magnetic_order_without_4f_moments": "none"}, "notes_on_the_results": {"notes": ["The slab has no gap, because its faces have states of their own or charge passes between them. Moments or a larger reconstruction could open a gap and lower the energy.", "HSE06 was run on a mesh that is coarse for a slab with no gap, so its band edges are less sure.", "The values leave out spin–orbit coupling, which takes the crystal's gap from 0.41 to 0.31 eV, and can move both band edges.", "Another cut of this face, which the learned potential puts about as low or lower, wasn't calculated to the end or failed a check.", "The remaining notes are on the crystal's structure and ground state.", "The ground state's band edges weren't searched for again with spin–orbit coupling, so its gap with that may be too wide.", "Without spin–orbit coupling, a narrow gap in r²SCAN of a compound of Sb, Te, Hg or Tl can be too wide as well as too narrow."]}, "run_times": {"this_property": ["The learned potential PET-OMat, first guess at the structure, which DFT may not use (20 atoms): 7 s on 4 vCPUs (Intel Xeon).", "The learned potential PET-OMat, screening and relaxations of candidate slabs, 3 runs (at most 128 atoms): from 71 s (1 face) to 2.9 min (7 faces) on 16 vCPUs (Intel Xeon), summing to 5.4 min.", "Our DFT code, r²SCAN single point, 28 runs: from 30 s (60 atoms, 9 k-points, cell with vacuum) to 20 min (100 atoms, 28 k-points, cell with vacuum) on 16 vCPUs, summing to 2.5 h.", "Our DFT code, r²SCAN single point, 4 runs: from 38 s (40 atoms, 4 k-points, cell with vacuum) to 1.9 min (20 atoms, 108 k-points) on 4 vCPUs (AMD EPYC), summing to 5.4 min.", "Our DFT code, r²SCAN relaxation in a fixed cell, 13 runs (cell with vacuum): from 28 s (40 atoms, 9 k-points, 5 steps) to 12 min (100 atoms, 15 k-points, 7 steps) on 16 vCPUs, summing to 50 min.", "Our DFT code, HSE06 single point with band energies (20 atoms, 32 k-points, bands at 1 k-point): 3.0 min on 16 vCPUs (AMD EPYC).", "Our DFT code, r²SCAN single point with band energies, 2 runs (20 atoms, bands at 1 k-point): 20 s (32 k-points) and 28 s (4×4×4 k-mesh) on 4 vCPUs (AMD EPYC).", "Our DFT code, r²SCAN single point with band energies, 4 runs (cell with vacuum): from 3.3 min (60 atoms, 16 k-points, bands at 20 k-points) to 19 min (100 atoms, 36 k-points, bands at 12 k-points) on 16 vCPUs, summing to 37 min.", "Our DFT code, HSE06 single point, 3 runs (cell with vacuum): from 99 min (60 atoms, 6 k-points) to 4.3 h (60 atoms, 9 k-points) on 32 vCPUs (Intel Xeon), summing to 8.5 h.", "Our DFT code, HSE06 single point (40 atoms, 4 k-points, cell with vacuum): 42 min on 16 vCPUs (AMD EPYC).", "Our DFT code, HSE06 single point, unfinished (60 atoms, 9 k-points, cell with vacuum): 5.0 h on 32 vCPUs (Intel Xeon).", "Together these used 510 vCPU-hours.", "These runs were for 8 cuts of its faces together."]}}